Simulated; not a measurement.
{"formula": "Ag2BeSiS4", "space_group": "I-4", "property": "band gap under pressure", "method": {"name": "r²SCAN, from cells of slightly less and more volume with the shape and atoms relaxed, at 0 K", "program": "dft", "known_error": "In our tests of r²SCAN on nine mostly stiff crystals without moments, the gap's dE/d ln V was on average 1.0 eV from the measured one and its dE/dP 7 meV per GPa, though a soft crystal's error per GPa can be many times that."}, "notes": ["The remaining notes are on the crystal's structure and ground state.", "r²SCAN puts Cu's and Ag's filled d levels too high, so such a compound's gap is typically 0.6 to 1.1 eV too narrow, and can close."], "structure": {"cell": {"a": 5.63, "c": 9.645}, "sites": [["Ag", "2a", 0, 0, 0], ["Ag", "2c", 0, 0.5, 0.25], ["Be", "2b", 0, 0, 0.5], ["Si", "2d", 0, 0.5, 0.75], ["S", "8g", 0.1858, 0.25, 0.6232]], "relaxed_in": "r²SCAN", "starting_structure": "a calculated one from the Alexandria database"}, "values": {"gap_slope_with_pressure_meV_per_GPa": 51.1, "gap_slope_with_log_volume_eV": -3.79, "least_direct_gap_slope_with_log_volume_eV": -3.57, "hydrostatic_bulk_modulus_GPa": 74.1}, "ground_state": {"method": "r²SCAN", "program": "dft", "energy_above_hull_meV_per_atom": 0, "band_gap_eV": 2.7, "magnetic_order": "none"}, "notes_on_the_results": {"notes": ["With 2% less and more volume (steps of 0.02 in ln V), and the shape and atoms relaxed, the pressure changes by +1.55 and −1.42 GPa, which is a bulk modulus of 74.1 GPa. Each 1% of volume changes a by 0.26% and c by 0.47%.", "The r²SCAN gap changes by +76 meV when squeezed and by −76 meV when stretched, so dE/d ln V is −3.79 eV and dE/dP is 51.1 meV per GPa.", "The least direct gap changes by +71 meV when squeezed and by −71 meV when stretched, so its dE/d ln V is −3.57 eV and its dE/dP is 48.1 meV per GPa."]}, "run_times": {"this_property": ["r²SCAN relaxation in a fixed cell, 7 runs (8 atoms, 245 k-points): from 4 s (1 step) to 17 s (3 steps) on 16 vCPUs, summing to 56 s.", "r²SCAN single point with band energies, 3 runs (8 atoms, 4×4×4 k-mesh, bands at 46 k-points): 6 to 15 s each on 4 vCPUs (AMD EPYC), summing to 35 s.", "Together these used 17 vCPU-minutes."]}}